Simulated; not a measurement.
{"title": "Cl* + H* → HCl(g), at neighbouring atoms of two dimers in one row (Ge–Cl and Ge–H) on otherwise H-covered Ge(001)-2×1, strained by −1.5% in its plane", "sort": "recombinative desorption", "process": "epitaxy on Ge from the vapour, or its doping, pretreatment or contamination", "equation": "Cl* + H* → HCl(g)", "surface": "H-covered Ge(001)-2×1, strained by −1.5% in its plane: rows of dimers, eight to a cell. Each dangling bond bears H, except at the reacting site. The site is neighbouring atoms of two dimers in one row (Ge and Ge), of which the first bears Cl and the second H. In the equation, * marks a group on the surface.", "series": [{"series": "recombinative desorption, as the strain changes (reaction: Cl* + H* → HCl(g); crystal: Ge; face: (001)-2×1; cover of the other sites: H; at neighbouring atoms of two dimers in one row (Ge–Cl and Ge–H))", "what_changes": "the strain", "here": "strained by −1.5% in its plane"}, {"series": "recombinative desorption, as the crystal changes (reaction: Cl* + H* → HCl(g); face: (001)-2×1; cover of the other sites: H; site: neighbouring atoms of two dimers in one row; strain: strained by −1.5% in its plane)", "what_changes": "the crystal", "here": "Ge, at neighbouring atoms of two dimers in one row (Ge–Cl and Ge–H)"}, {"series": "recombinative desorption, as the reaction changes (crystal: Ge; face: (001)-2×1; cover of the other sites: H; site: neighbouring atoms of two dimers in one row; strain: strained by −1.5% in its plane)", "what_changes": "the reaction", "here": "Cl* + H* → HCl(g), at neighbouring atoms of two dimers in one row (Ge–Cl and Ge–H)"}, {"series": "recombinative desorption, as the site changes (reaction: Cl* + H* → HCl(g); crystal: Ge; face: (001)-2×1; cover of the other sites: H; strain: strained by −1.5% in its plane)", "what_changes": "the site", "here": "at neighbouring atoms of two dimers in one row (Ge–Cl and Ge–H)"}, {"series": "recombinative desorption, as the cover of the other sites changes (reaction: Cl* + H* → HCl(g); crystal: Ge; face: (001)-2×1; strain: strained by −1.5% in its plane; at neighbouring atoms of two dimers in one row (Ge–Cl and Ge–H))", "what_changes": "the cover of the other sites", "here": "H"}], "method": {"slab": "The slab has 7 atomic layers, and was built, before its strain, at the bulk's r²SCAN+rVV10 lattice constants. Its lowest two layers are held, as is the underside's ending of H. The top's reconstruction and cover were chosen, and weren't tested against others. For this record DFT relaxed all but the 64 held atoms of the slab's 160 (Ge₁₁₂H₄₇Cl), in a periodic cell of 15.76 by 15.76 Å at 90° (2.48 nm²) that is 25 Å high.", "dft": "Plane-wave PAW DFT in our DFT code, with a cutoff of 510 eV (around which the plane waves fade out), the single k-point (0.25, 0.25), Gaussian smearing of 0.02 eV and a dipole correction. Each gas is one molecule in a box, at the same cutoff. Structures were converged on r²SCAN+rVV10's own forces, to 0.03 eV/Å unless a doubt says otherwise, by our optimiser, in which a learned potential only chooses the next point. Each energy is then a single point with a search for lower electronic states, magnetic ones included. The values in HSE06-D3(BJ), rev-vdW-DF2 and RPBE are such single points on r²SCAN+rVV10's structures, and not those methods' own minima or saddles. RPBE has no dispersion term, so can put a state that dispersion binds, as it does a large adsorbed molecule, far too high.", "search": "Paths were searched with the potential PET-MAD (PET-MAD-S 1.6, learned from r²SCAN without spin), with D3(BJ) added. From 1 choice of reacting atoms it relaxed 95 poses with the bonds half made, tried to climb from 1 of them to saddles, and drove the bonds from 10 other starts, and found 11 paths, repeats included. One of the lowest paths was then tried in DFT. A lower path, or another reaction altogether, may exist.", "clusters": "A value “on a cluster” is the slab's in HSE06-D3(BJ), plus the named method's less HSE06-D3(BJ)'s on H15ClGe9, which is cut from each structure around the reacting atoms, with H on its 12 cut bonds. A gas is its own cluster. Those runs are our DFT code's, all-electron and scalar-relativistic, with the functionals in x2c-TZVPPall with added diffuse functions, and with no counterpoise correction. Whatever the cluster leaves out, such as most of a molecule's binding by dispersion, stays the hybrid's. As a test of the cut, the change from r²SCAN+rVV10 to HSE06-D3(BJ) in the reaction energy differs by 0.00 eV between cluster and slab, or 0% of that value.", "zero_point_terms": "They are harmonic, from the vibrations of 11 atoms at and around the reacting bonds, with all the others held. Each is for r²SCAN+rVV10's own states, and needn't suit a method whose value is between others."}, "known_errors": ["This sort of step missed our check against measurements. Against 6 measured barriers to the desorption of H₂ from Si, Ge and diamond, and of HCl and HBr from Ge, with zero-point terms added and the lowest of our mechanisms for each, r²SCAN+rVV10 was off by 0.33 eV on average (15% of their mean size), and too high in 4. On the same structures the error was 0.34 eV (15%) in HSE06-D3(BJ), 0.43 eV (19%) in rev-vdW-DF2, 0.49 eV (21%) in RPBE. Of 8 differences over 0.3 eV between those cases, r²SCAN+rVV10 had the right sign in 8, and was off by 0.63 eV (39%) on average. Most of the references rest on desorption peaks with an assumed prefactor, and are uncertain by about 15%. The largest misses, on diamond, are each for one mechanism. ", "In 94 random steps of this kind, a second search with two to four times the tries found a path more than 0.1 eV lower, or one with no barrier, in 6, where barriers averaged 1.0 eV. Six slower ones hadn't ended, and neither search can find a mechanism that wasn't among its routes.", "On our structures, mostly of non-metals, VASP's single points repeated 133 of r²SCAN+rVV10's barriers to 0.008 eV on average (1% of their mean size), and 159 reaction energies to 0.012 eV (1%). A finer k-mesh moved such values by under 0.01 eV on average (under 1%), and by 0.17 eV at most.", "Energies are electronic ones, extrapolated to no smearing, with no zero-point, thermal or entropy terms and no spin–orbit coupling. They hold for this slab and coverage, and the slab's size wasn't varied for this case."], "reacting_bonds": {"site_and_mechanism": "the two groups join and leave", "bonds_to_form": ["Cl160–H159"], "bonds_to_break": ["Ge15–H159"], "bonds_free_to_break_or_stay": ["Ge11–Cl160"]}, "outcome": "No saddle was found. The path rose to a shallow minimum 2.12 eV above its start. So as far as it was followed, the step needs only the rise to the products apart. The rest of the way to the gas wasn't calculated.", "values": [{"quantity": "rise with no saddle", "definition": "The energy of the products apart less that of the surface before the step. r²SCAN+rVV10 found no saddle on the way. The other methods didn't test for one.", "eV": {"r²SCAN+rVV10": 2.36, "HSE06-D3(BJ)": 2.36, "rev-vdW-DF2": 1.91, "RPBE": 1.64, "ωB97M-V on a cluster": 2.45}, "agreement": "The slab's 3 methods with dispersion span 0.45 eV, or 19% of r²SCAN+rVV10's value.", "zero_point_term_to_add_eV": {"r²SCAN+rVV10": -0.06}}, {"quantity": "largest rise", "definition": "Each method's own largest rise from one state to a later one, between the reactants and the products, among the states that it calculated. In r²SCAN+rVV10 it's from the surface before the step to the products apart.", "eV": {"r²SCAN+rVV10": 2.36, "HSE06-D3(BJ)": 2.36, "rev-vdW-DF2": 1.91, "RPBE": 1.91, "ωB97M-V on a cluster": 2.45}, "agreement": "The slab's 3 methods with dispersion span 0.45 eV, or 19% of r²SCAN+rVV10's value.", "zero_point_term_to_add_eV": {"r²SCAN+rVV10": -0.06}}, {"quantity": "reaction energy", "definition": "The energy of the products apart less that of the surface before the step. It's negative where the step releases energy. The surface after is the lowest of 3 relaxed forms.", "eV": {"r²SCAN+rVV10": 2.36, "HSE06-D3(BJ)": 2.36, "rev-vdW-DF2": 1.91, "RPBE": 1.64, "ωB97M-V on a cluster": 2.45}, "agreement": "The slab's 3 methods with dispersion agree on the sign, and span 0.45 eV, or 19% of r²SCAN+rVV10's value. RPBE, without dispersion, has the same sign as r²SCAN+rVV10.", "zero_point_term_to_add_eV": {"r²SCAN+rVV10": -0.06}}, {"quantity": "reaction energy before anything leaves", "definition": "The energy of the path's end less that of the surface before the step.", "eV": {"r²SCAN+rVV10": 2.12, "HSE06-D3(BJ)": 2.12, "rev-vdW-DF2": 1.89, "RPBE": 1.91, "ωB97M-V on a cluster": null}, "agreement": "The slab's 3 methods with dispersion agree on the sign, and span 0.23 eV, or 11% of r²SCAN+rVV10's value. RPBE, without dispersion, has the same sign as r²SCAN+rVV10.", "zero_point_term_to_add_eV": {"r²SCAN+rVV10": -0.04}}, {"quantity": "desorption energy of what leaves", "definition": "The energy of the products apart less that of the path's end. It includes the surface's relaxation afterwards, and no barrier to it was searched for.", "eV": {"r²SCAN+rVV10": 0.24, "HSE06-D3(BJ)": 0.23, "rev-vdW-DF2": 0.02, "RPBE": -0.27, "ωB97M-V on a cluster": null}, "agreement": "The slab's 3 methods with dispersion agree on the sign, and span 0.22 eV, or 92% of r²SCAN+rVV10's value. RPBE, without dispersion, has the opposite sign to r²SCAN+rVV10.", "zero_point_term_to_add_eV": {"r²SCAN+rVV10": -0.02}}], "notes": ["ωB97M-V on a cluster gave no energy for the path's end. A closed shell or a doublet on the cluster can't stand for the slab's spin."], "states": {"about": "All of these are r²SCAN+rVV10's, unless a key names another method. An atom's number is its place in the cell, and a bonded neighbour is any atom within about 1.3 times the sum of the covalent radii, which at a saddle can be a mere contact. Energies count from the surface before the step, with any arriving gas far away. Stiff vibrations are the harmonic ones above 1300 cm⁻¹, of the atoms around the reacting bonds alone. Bader's charges are left out where their basins were doubtful, and on a slab with covalent bonds between like atoms, where their signs can mislead. Löwdin's are on another scale, and are too positive by the electrons that their orbitals miss, as their mean shows. Atoms' moments are Hirshfeld's. A slab's gap and edges are those of the whole thin slab at its k-points, surface states and underside included, so they aren't the material's own. Those points omit Γ, so they can overstate even the slab's gap, and serve only to compare states. Where a molecule has no bound empty level, its LUMO is a state of its box. The dipole is the whole cell's, and is positive where its positive end is on top.", "in_order": [{"state": "the surface before the step", "is": "a minimum", "energy_eV": 0.0, "lengths_Å": {"Cl160–H159": 3.98, "Ge15–H159": 1.53, "Ge11–Cl160": 2.19}, "stiff_vibrations_per_cm": [2059, 2067, 2071], "bonded_neighbours_Å": {"Ge11": "Cl160 2.19, Ge23 2.43, Ge27 2.43, Ge12 2.50", "Ge15": "H159 1.53, Ge27 2.43, Ge31 2.43, Ge16 2.49", "H159": "Ge15 1.53", "Cl160": "Ge11 2.19"}, "loewdin_charges_e": {"Ge11": 0.31, "Ge15": 0.1, "H159": -0.01, "Cl160": -0.28, "mean of all atoms": 0.03}, "gap_eV": {"r²SCAN+rVV10": 1.8, "HSE06-D3(BJ)": 2.19}, "band_edges_from_the_vacuum_eV": {"r²SCAN+rVV10": {"highest_filled": -5.19, "lowest_empty": -3.4}, "HSE06-D3(BJ)": {"highest_filled": -5.37, "lowest_empty": -3.18}}, "dipole_e_Å": 0.01}, {"state": "the path's start", "is": "a minimum", "energy_eV": 0.0, "lengths_Å": {"Cl160–H159": 3.98, "Ge15–H159": 1.53, "Ge11–Cl160": 2.19}}, {"state": "the path's end", "is": "a minimum", "energy_eV": 2.12, "lengths_Å": {"Cl160–H159": 1.31, "Ge15–H159": 2.4, "Ge11–Cl160": 3.84}, "stiff_vibrations_per_cm": [2052, 2056, 2412], "bonded_neighbours_Å": {"Ge11": "Ge27 2.43, Ge23 2.44, Ge12 2.51", "Ge15": "Ge31 2.44, Ge27 2.44, Ge16 2.51", "H159": "Cl160 1.31", "Cl160": "H159 1.31"}, "loewdin_charges_e": {"Ge11": 0.04, "Ge15": -0.03, "H159": 0.22, "Cl160": -0.2, "mean of all atoms": 0.03}, "moments_muB": {"cell": 0.0, "Ge11": 0.48, "Ge15": -0.4}, "gap_eV": {"r²SCAN+rVV10": 0.67, "HSE06-D3(BJ)": 0.96}, "dipole_e_Å": 0.03}, {"state": "the surface after the step", "is": "a minimum", "stiff_vibrations_per_cm": [2027, 2056], "bonded_neighbours_Å": {"Ge11": "Ge27 2.49, Ge23 2.51, Ge12 2.57", "Ge15": "Ge27 2.40, Ge31 2.41, Ge16 2.50"}, "loewdin_charges_e": {"Ge11": -0.1, "Ge15": 0.19, "mean of all atoms": 0.03}, "gap_eV": {"r²SCAN+rVV10": 0.87, "HSE06-D3(BJ)": 1.23}, "band_edges_from_the_vacuum_eV": {"r²SCAN+rVV10": {"highest_filled": -5.04, "lowest_empty": -4.16}, "HSE06-D3(BJ)": {"highest_filled": -5.18, "lowest_empty": -3.96}}, "dipole_e_Å": 0.15}, {"state": "the leaving gas", "is": "a molecule of HCl", "lengths_Å": {"Cl160–H159": 1.28}, "stiff_vibrations_per_cm": [2969], "bonded_neighbours_Å": {"H159": "Cl160 1.28", "Cl160": "H159 1.28"}, "loewdin_charges_e": {"H159": 0.28, "Cl160": -0.19, "mean of all atoms": 0.05}, "homo_lumo_gap_eV": {"r²SCAN+rVV10": 7.77, "HSE06-D3(BJ)": 8.29}}]}, "structures": {"about": "Positions in Å of the reacting groups and the atoms that hold them, with the vacuum along +z. The slab is periodic in its plane, so two bonded atoms may be printed a cell apart. The minima and saddles are r²SCAN+rVV10's.", "the path's start": "Ge11 8.63 7.88 15.38; Ge12 11.12 7.88 15.44; Ge15 8.61 11.83 15.46; Ge16 11.10 11.82 15.45; Ge23 7.98 5.88 14.15; Ge27 7.97 9.88 14.15; Ge31 7.99 13.79 14.16; H159 8.04 11.82 16.88; Cl160 7.82 7.88 17.41", "the path's end": "Ge11 8.60 7.88 15.44; Ge12 11.11 7.88 15.44; Ge15 8.59 11.81 15.45; Ge16 11.10 11.83 15.44; Ge23 7.98 5.90 14.16; Ge27 7.98 9.84 14.15; Ge31 7.98 13.78 14.16; H159 7.10 10.76 17.00; Cl160 6.24 9.98 17.62"}, "run_times": ["relaxations with the learned potential PET-MAD and D3(BJ) (160 atoms): 31 s on 8 vCPUs (AMD EPYC).", "search for the step's paths with the learned potential PET-MAD and D3(BJ) (160 atoms): 872 s on 16 vCPUs (AMD EPYC).", "r²SCAN+rVV10 relaxation in our DFT code, with the learned potential PET-MAD choosing the steps, 6 runs (158 to 160 atoms): 136 to 1,886 s each on 16 vCPUs (AMD EPYC, AMD EPYC 9755, Intel Xeon).", "r²SCAN+rVV10 single point in our DFT code, with a search for lower electronic states, 8 runs (158 to 160 atoms): 492 to 840 s each on 16 vCPUs (AMD EPYC, AMD EPYC 9755, Intel Xeon).", "r²SCAN+rVV10 search for saddles and their ends in our DFT code, with the learned potential PET-MAD choosing the steps (160 atoms): 5,118 s on 16 vCPUs (AMD EPYC).", "r²SCAN+rVV10 relaxation of a molecule in our DFT code, with the learned potential PET-MAD choosing the steps (2 atoms): 14 s on 8 vCPUs (AMD EPYC).", "r²SCAN+rVV10 single point of a molecule in our DFT code, with a search for lower electronic states (2 atoms): 20 s on 8 vCPUs (AMD EPYC).", "rev-vdW-DF2 single point of a molecule in our DFT code, with a search for lower electronic states (2 atoms): 11 s on 8 vCPUs (AMD EPYC 9755).", "RPBE single point of a molecule in our DFT code, with a search for lower electronic states (2 atoms): 13 s on 8 vCPUs (Intel Xeon).", "HSE06-D3(BJ) single point of a molecule in our DFT code, with a search for lower electronic states (2 atoms): 12 s on 8 vCPUs (AMD EPYC 9755).", "rev-vdW-DF2 single point in our DFT code, with a search for lower electronic states (160 atoms): 205 s on 16 vCPUs (AMD EPYC).", "RPBE single point in our DFT code, with a search for lower electronic states (160 atoms): 224 s on 16 vCPUs (Intel Xeon).", "HSE06-D3(BJ) single point in our DFT code, with a search for lower electronic states (160 atoms): 36 s on one H100.", "rev-vdW-DF2 single points on 2 structures in our DFT code, with a search for lower electronic states (160 atoms): 656 s on 16 vCPUs (AMD EPYC).", "RPBE single points on 2 structures in our DFT code, with a search for lower electronic states (160 atoms): 936 s on 16 vCPUs (AMD EPYC 9755).", "HSE06-D3(BJ) single points on 2 structures in our DFT code, with a search for lower electronic states (160 atoms): 80 s on one H100.", "r²SCAN+rVV10 force constants by finite differences in our DFT code, 3 runs (158 to 160 atoms): 2,097 to 8,392 s each on 16 vCPUs (Intel Xeon).", "r²SCAN+rVV10 force constants by finite differences in our DFT code (2 atoms): 28 s on 8 vCPUs (AMD EPYC).", "single points of a molecule or a capped cluster in HSE06-D3(BJ), ωB97M-V, r²SCAN+rVV10, in a triple-zeta basis, in our DFT code (25 atoms): 37 s on 16 vCPUs (AMD EPYC).", "single points of a molecule or a capped cluster in HSE06-D3(BJ), ωB97M-V, r²SCAN+rVV10, in a triple-zeta basis, in our DFT code, 2 runs (2 to 23 atoms): 5 to 59 s each on 8 vCPUs (AMD EPYC)."]}